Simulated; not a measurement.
{"formula": "Ba3Sn2O7", "space_group": "I4/mmm", "property": "point defect", "of": {"defect": "Sn vacancy"}, "method": {"name": "HSE06 supercell at one k-point, with the atoms held where r²SCAN left them after a search in PBEsol, and corrected for its size", "program": "VASP 6.6.1, with our DFT code for the band gap and the permittivities, and pydefect 0.10.1 for the correction"}, "notes": ["Charges from +4 to −4 were calculated, in a supercell of 108 atoms whose images lie 12.4 Å apart. There, at one mean-value k-point, away from Γ, VASP relaxed 71 defect structures with PBEsol, and then, with r²SCAN, the best at each charge that the defect held. A relaxation stops, often at its first step in the second functional, once it is predicted to gain under 4 meV more in the first or 8 meV in the second, and that gain is counted. One that runs out of steps may have up to 50 meV left. The size correction (after Kumagai and Oba) uses a static permittivity of 14.0 to 18.8 by axis.", "At a charge of −2 or above, the vacancy's holes can bond the anions around it in many ways. So further starting structures brought those anions together, or moved one towards the empty site. The most promising new structures, if any, were also relaxed in r²SCAN, and count where it finds them clearly lower. A still lower one isn't ruled out.", "Only the nearest neighbours are listed, so longer bonds may be left out.", "The remaining notes are on the crystal's structure and ground state.", "The gap in r²SCAN is typically 20 to 30% too narrow, by our tests."], "caution": "Some of these results are doubtful; see the notes after them.", "values": {"host_band_gap_eV": 3.54, "stable_charges": [4, 2, 0, -1, -3, -4], "further_charges_may_be_stable": true, "transition_levels": [{"charges": "+4/+2", "above_valence_band_eV": 0.56, "below_conduction_band_eV": 2.98}, {"charges": "+2/0", "above_valence_band_eV": 1.06, "below_conduction_band_eV": 2.48}, {"charges": "0/-1", "above_valence_band_eV": 1.45, "below_conduction_band_eV": 2.09}, {"charges": "-1/-3", "above_valence_band_eV": 1.7, "below_conduction_band_eV": 1.84}, {"charges": "-3/-4", "above_valence_band_eV": 2.16, "below_conduction_band_eV": 1.38}]}, "structure": {"cell": {"a": 4.148, "c": 21.564}, "sites": [["Ba", "2a", 0, 0, 0], ["Ba", "4e", 0, 0, 0.1853], ["Sn", "4e", 0, 0, 0.4038], ["O", "2b", 0, 0, 0.5], ["O", "4e", 0, 0, 0.3084], ["O", "8g", 0, 0.5, 0.0952]], "relaxed_in": "r²SCAN", "starting_structure": "a calculated one from the Open Quantum Materials Database"}, "ground_state": {"method": "r²SCAN", "program": "our DFT code", "energy_above_hull_meV_per_atom": 0, "magnetic_order": "none"}, "notes_on_the_results": {"notes": ["VASP then ran HSE06 on nine of the defect's structures and on the perfect cell, with the atoms held. Those are the states that were stable in r²SCAN or might become so, and the hybrid hasn't tested any other charge. The valence-band top is the perfect cell's highest level, moved by r²SCAN's step from its k-point to the true top, and the gap of 3.5 eV is HSE06's by our DFT code. These values leave out spin–orbit coupling, which hardly changes the ground state's gap.", "As the Fermi level rises through the gap, the defect's charge goes from +4 to +2, then 0, then −1, then −3, then −4. (+4/+2) lies 0.56 eV above the valence-band top and 2.98 eV below the conduction-band bottom. It takes more than one electron at once, but there the charge +3 lies 0.05 eV higher, so near that a negative U isn't shown. (+2/0) lies 1.06 eV above the valence-band top and 2.48 eV below the conduction-band bottom. It takes more than one electron at once, but there the charge +1 lies 0.03 eV higher, so near that a negative U isn't shown. (0/−1) lies 1.45 eV above the valence-band top and 2.09 eV below the conduction-band bottom. (−1/−3) lies 1.70 eV above the valence-band top and 1.84 eV below the conduction-band bottom. It takes more than one electron at once (negative U), and there the charge −2 lies 0.71 eV higher. (−3/−4) lies 2.16 eV above the valence-band top and 1.38 eV below the conduction-band bottom.", "Counting from the valence-band top, the study from r²SCAN's energies, in the same gap, has (+4/+3) at 0.23 eV; (+3/+2) at 0.86 eV; (+2/+1) at 0.96 eV; (+1/0) at 1.18 eV; (0/−1) at 1.53 eV; (−1/−3) at 1.63 eV; (−3/−4) at 2.23 eV.", "At a charge of −4, its 6 nearest O (at first 2.07 Å away) move by 0.1 to 0.4 Å outwards. At a charge of −3, with one unpaired electron and 86% of the atoms' spin on one O, its 6 nearest O (at first 2.07 Å away) move about 0.2 Å outwards. At a charge of −1, with one unpaired electron and 94% of the atoms' spin on two O, one O atom nearby moves 1.4 Å, and then has 1 O at 1.36 Å. At a charge of 0, one O atom nearby moves 1.8 Å, and then has 2 O at 1.46 to 1.50 Å. At a charge of +2, one O atom nearby moves 1.9 Å, into the empty site, and then has 2 O at 1.41 to 1.58 Å, while one other O atom moves 1.3 Å, and 4 atoms have between them formed 3 O–O bonds of 1.41 to 1.58 Å.", "At a charge of +1, HSE06 leaves a force of 1.9 eV/Å, net of any in the perfect cell, on an atom of a localised state that misses being stable by 0.03 eV, so that state might gain up to some tenths of an eV by relaxing.", "In r²SCAN another spin lay about as low at a charge of +2. The hybrid wasn't run with that spin, so such a charge may be more stable than it seems here.", "HSE06 often makes so wide a gap too narrow, by a few tenths of an eV or, in the widest, by over 2 eV, so levels may lie further from one edge or both than is given, and one just inside the true gap may be missed."], "on_the_method": {"known_error": "This sort of defect wasn't checked systematically, but donors' levels deeper than 0.1 eV were 0.3 eV from measured ones on average, and anion vacancies' 0.5 eV."}}, "run_times": {"this_property": ["Our DFT code, r²SCAN single point (12 atoms, 64 k-points): 6 s on 4 vCPUs (Intel Xeon 6975P-C).", "Our DFT code, HSE06 single point with band energies (12 atoms, 64 k-points, bands at 1 k-point): 16 min on 16 vCPUs (Intel Xeon).", "Our DFT code, r²SCAN single point with band energies (12 atoms, 147 k-points, bands at 4 k-points): 6 s on 4 vCPUs (AMD EPYC).", "Our DFT code, r²SCAN DFPT Γ-point phonons, permittivity and Born charges with their ground state (12 atoms, 100 k-points, further k-points of its own for the field's response): 27 s on 16 vCPUs (AMD EPYC).", "pydefect, finite-size charge corrections, 77 runs: 1 to 3 s each on 4 vCPUs, summing to 2.8 min.", "Its runs, timed or not, include those on the perfect crystal, and the semilocal search for the defect's structures."]}}